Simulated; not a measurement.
{"material": "amorphous Nb₀.₉Mg₀.₁O₁.₄₃N₀.₆₁ on GaN", "family": "amorphous insulators on GaN and silicon carbide", "design": {"channel": "GaN", "host": "Nb", "guest": "Mg", "share": 0.1, "nitrogen": 0.3}, "what": "one cell of amorphous Nb₀.₉Mg₀.₁O₁.₄₃N₀.₆₁", "formula": "Mg3Nb31N21O49", "method": "Quenched from the melt with the learned potential PET-MAD, which also gave the vibrations, and relaxed with its cell in r²SCAN (our DFT code). The gap with vibrations is from one snapshot, so its difference from the gap at rest is noisy. A gap is at Γ. It passes over one filled level for every 20 anions, and up to as many empty ones that are spread over fewer than ten atoms. The optical permittivity is from r²SCAN in VASP.", "check_against_measurements": {"summary": "Barriers for holes were compared with 18 photoemission values from three groups, mostly of simple oxides on GaN. A change of insulator within one group's values was 0.63 eV off, against 1.03 eV for predicting no change, but among the metal oxides alone it was hardly better than predicting no change. Barriers for electrons failed the same check (1.6 eV off, no better than no change), and oxynitrides, the interface's own dipole and the other properties are unchecked.", "properties": {"barrier for holes": {"bar": "missed, with an error in a change of 0.63 eV, where 0.5 was allowed and predicting no change gives 1.03", "least_change_taken_as_resolved": "0.65 eV"}}, "failed": {"barrier for electrons": "an error in a change of 1.63 eV, against a bar of 0.50 and 1.60 for predicting no change"}}, "known_limit": "Against 12 measured cases on GaN and SiC, ten of this method's conduction edges were within about 0.8 eV, as often high as low. MgO's was about 3 eV too low, and that of an oxide of Al and Ti 1.5 eV too high. So a change in the barrier for electrons between insulators was no better than predicting none.", "caveats": ["By our own rule, a cell is partly crystallised if its cations' strongest Bragg peak is over half a perfect crystal's. Glassy ones have 0.15 to 0.4 of it, and some lie between.", "The hybrid's gaps of these glasses can miss those of real films by about 2 eV either way. Silica's is 9.9 eV against a measured 8.9 (Afanas'ev and Stesmans, 2000), and MgO's barriers on GaN are 2.3 eV for holes and 0.1 for electrons, against a measured 1.2 and 2.8 (Supardan and colleagues, 2019)."], "quench_ps": 14.7, "partly_crystallised": false, "gap_ev": {"r2scan": 2.529, "hse06": 3.311, "dielectric_dependent_pbe0": 3.539, "dielectric_dependent_pbe0_with_vibrations": 3.355}, "cations": {"Mg": {"anions_around": 4.333, "median_bond_angstrom": 1.999}, "Nb": {"anions_around": 5.226, "median_bond_angstrom": 1.975}}, "largest_force_left_ev_angstrom": 0.041, "structure_from_learned_potential": {"lattice_angstrom": [[11.588, 0.0, 0.0], [0.0, 11.588, 0.0], [0.0, 0.0, 11.588]], "sites_fractional": [["O", 0.9395, 0.8809, 0.0851], ["O", 0.6269, 0.4966, 0.2487], ["O", 0.3993, 0.3422, 0.4293], ["O", 0.0151, 0.5084, 0.9298], ["N", 0.6526, 0.5591, 0.6603], ["O", 0.3213, 0.947, 0.8514], ["O", 0.5094, 0.777, 0.4837], ["O", 0.2625, 0.7122, 0.7887], ["Nb", 0.5162, 0.6476, 0.5773], ["O", 0.8084, 0.4071, 0.5266], ["Nb", 0.2455, 0.5394, 0.7321], ["O", 0.0971, 0.7666, 0.9489], ["N", 0.8175, 0.0919, 0.0898], ["Nb", 0.2556, 0.8132, 0.9239], ["Nb", 0.0231, 0.3467, 0.3364], ["O", 0.05, 0.379, 0.1393], ["Nb", 0.6849, 0.6547, 0.2156], ["O", 0.1414, 0.9287, 0.2734], ["N", 0.0678, 0.1446, 0.1434], ["O", 0.8813, 0.6309, 0.6792], ["Nb", 0.5163, 0.4023, 0.3139], ["Nb", 0.4736, 0.9498, 0.493], ["Nb", 0.4346, 0.3542, 0.0302], ["O", 0.8326, 0.7703, 0.8603], ["N", 0.0926, 0.564, 0.6925], ["N", 0.9649, 0.1405, 0.6819], ["Nb", 0.024, 0.7213, 0.6224], ["O", 0.309, 0.3954, 0.6584], ["O", 0.2528, 0.3299, 0.054], ["N", 0.759, 0.1689, 0.5486], ["Mg", 0.0767, 0.8686, 0.4183], ["O", 0.0982, 0.0021, 0.5138], ["O", 0.6304, 0.9375, 0.9247], ["N", 0.4981, 0.1227, 0.5034], ["Nb", 0.9155, 0.2268, 0.1075], ["N", 0.4063, 0.2169, 0.9178], ["Nb", 0.9341, 0.5092, 0.7836], ["N", 0.7814, 0.5369, 0.8509], ["O", 0.8514, 0.931, 0.3294], ["Mg", 0.2909, 0.7863, 0.6351], ["N", 0.4789, 0.2968, 0.178], ["N", 0.0264, 0.8346, 0.7336], ["O", 0.6215, 0.708, 0.9182], ["Nb", 0.644, 0.1366, 0.4381], ["Nb", 0.9665, 0.8523, 0.8849], ["Nb", 0.7748, 0.8284, 0.4626], ["Mg", 0.0806, 0.973, 0.0999], ["N", 0.1768, 0.15, 0.7643], ["O", 0.2005, 0.5833, 0.105], ["O", 0.5954, 0.1336, 0.0356], ["Nb", 0.5476, 0.2624, 0.814], ["O", 0.3149, 0.7622, 0.2346], ["Nb", 0.1377, 0.4636, 0.0287], ["Nb", 0.7216, 0.0648, 0.9321], ["N", 0.5753, 0.3829, 0.9304], ["N", 0.5482, 0.517, 0.4658], ["O", 0.1578, 0.761, 0.5355], ["O", 0.9858, 0.2353, 0.9401], ["O", 0.546, 0.333, 0.6538], ["O", 0.3905, 0.5209, 0.2762], ["O", 0.4071, 0.5102, 0.0409], ["O", 0.8146, 0.3451, 0.0336], ["Nb", 0.1056, 0.1374, 0.5824], ["Nb", 0.208, 0.2184, 0.1756], ["O", 0.4285, 0.1573, 0.7069], ["N", 0.7715, 0.586, 0.0986], ["O", 0.7446, 0.7906, 0.6204], ["O", 0.2599, 0.186, 0.5388], ["O", 0.3736, 0.9276, 0.6112], ["Nb", 0.7093, 0.6924, 0.7594], ["Nb", 0.7277, 0.4729, 0.9904], ["O", 0.6239, 0.302, 0.3943], ["O", 0.5556, 0.7393, 0.7157], ["O", 0.6171, 0.0878, 0.2702], ["O", 0.915, 0.3635, 0.7297], ["O", 0.2355, 0.4773, 0.8778], ["O", 0.8875, 0.2788, 0.2603], ["Nb", 0.6508, 0.433, 0.5606], ["O", 0.079, 0.9919, 0.922], ["N", 0.7348, 0.7097, 0.3699], ["Nb", 0.8172, 0.9369, 0.1724], ["N", 0.6994, 0.8303, 0.1351], ["Nb", 0.3857, 0.2773, 0.5694], ["O", 0.4732, 0.9437, 0.1176], ["O", 0.0122, 0.4894, 0.3732], ["O", 0.9411, 0.7919, 0.4912], ["O", 0.183, 0.2993, 0.3143], ["N", 0.6784, 0.1738, 0.8177], ["Nb", 0.5036, 0.102, 0.1593], ["Nb", 0.3243, 0.1088, 0.8176], ["Nb", 0.2921, 0.9256, 0.2218], ["Nb", 0.0206, 0.1216, 0.838], ["O", 0.3811, 0.7487, 0.9987], ["Nb", 0.5635, 0.8046, 0.0308], ["O", 0.2357, 0.9101, 0.0669], ["O", 0.6507, 0.9569, 0.4615], ["N", 0.3243, 0.1031, 0.1914], ["O", 0.361, 0.6218, 0.6191], ["O", 0.3862, 0.947, 0.3614], ["Nb", 0.8803, 0.2641, 0.5878], ["O", 0.8707, 0.0087, 0.8686], ["Nb", 0.3724, 0.6269, 0.1618], ["N", 0.0144, 0.2515, 0.4866], ["N", 0.5301, 0.6864, 0.1516]]}, "structure_after_r2scan": {"lattice_angstrom": [[11.634, -0.107, -0.045], [-0.107, 11.358, -0.139], [-0.045, -0.139, 11.601]], "sites_fractional": [["O", 0.9386, 0.8832, 0.0916], ["O", 0.6257, 0.5032, 0.2436], ["O", 0.4012, 0.3332, 0.4236], ["O", 0.0137, 0.5228, 0.9337], ["N", 0.6535, 0.5494, 0.66], ["O", 0.3052, 0.9387, 0.8414], ["O", 0.5175, 0.7679, 0.4787], ["O", 0.2636, 0.7011, 0.7962], ["Nb", 0.5218, 0.6373, 0.5769], ["O", 0.8205, 0.429, 0.5418], ["Nb", 0.2426, 0.5301, 0.7308], ["O", 0.0931, 0.7694, 0.9496], ["N", 0.8165, 0.0947, 0.0881], ["Nb", 0.2507, 0.8096, 0.9286], ["Nb", 0.0244, 0.3528, 0.3399], ["O", 0.0469, 0.3911, 0.1429], ["Nb", 0.6902, 0.6656, 0.2074], ["O", 0.1473, 0.9273, 0.2731], ["N", 0.069, 0.1518, 0.1525], ["O", 0.8838, 0.6356, 0.6834], ["Nb", 0.5208, 0.41, 0.3137], ["Nb", 0.4811, 0.9366, 0.4952], ["Nb", 0.4315, 0.351, 0.0285], ["O", 0.8298, 0.7674, 0.8627], ["N", 0.0921, 0.564, 0.6877], ["N", 0.9539, 0.1389, 0.6774], ["Nb", 0.0273, 0.7205, 0.621], ["O", 0.301, 0.3884, 0.6497], ["O", 0.2501, 0.3288, 0.0592], ["N", 0.7313, 0.2202, 0.5672], ["Mg", 0.0946, 0.8569, 0.4174], ["O", 0.0831, 0.9981, 0.5098], ["O", 0.6193, 0.9326, 0.9208], ["N", 0.4989, 0.1224, 0.4972], ["Nb", 0.9172, 0.2324, 0.1089], ["N", 0.3986, 0.213, 0.9142], ["Nb", 0.9359, 0.5166, 0.788], ["N", 0.7813, 0.5302, 0.8472], ["O", 0.8503, 0.9441, 0.3337], ["Mg", 0.3003, 0.7813, 0.6491], ["N", 0.4792, 0.2958, 0.1746], ["N", 0.023, 0.8377, 0.7365], ["O", 0.6159, 0.6971, 0.9145], ["Nb", 0.6454, 0.1356, 0.4452], ["Nb", 0.9621, 0.8556, 0.8854], ["Nb", 0.788, 0.8284, 0.4591], ["Mg", 0.0822, 0.9746, 0.1065], ["N", 0.1677, 0.1459, 0.757], ["O", 0.2026, 0.5887, 0.0957], ["O", 0.5941, 0.1306, 0.0382], ["Nb", 0.5414, 0.2593, 0.8086], ["O", 0.3132, 0.7593, 0.2332], ["Nb", 0.1337, 0.4633, 0.0265], ["Nb", 0.715, 0.0629, 0.933], ["N", 0.5717, 0.3788, 0.9299], ["N", 0.5559, 0.5096, 0.4653], ["O", 0.1671, 0.763, 0.5456], ["O", 0.9976, 0.2444, 0.9437], ["O", 0.5367, 0.333, 0.6548], ["O", 0.3919, 0.5199, 0.2735], ["O", 0.4024, 0.5097, 0.0311], ["O", 0.8138, 0.3399, 0.0263], ["Nb", 0.097, 0.1367, 0.5784], ["Nb", 0.2122, 0.224, 0.1853], ["O", 0.4205, 0.1518, 0.7024], ["N", 0.7723, 0.585, 0.0939], ["O", 0.7533, 0.7874, 0.6107], ["O", 0.2541, 0.1732, 0.5312], ["O", 0.3894, 0.9213, 0.6177], ["Nb", 0.7104, 0.6861, 0.7512], ["Nb", 0.7259, 0.4677, 0.9849], ["O", 0.6282, 0.3042, 0.3892], ["O", 0.5659, 0.7476, 0.7084], ["O", 0.6234, 0.0882, 0.2735], ["O", 0.93, 0.3621, 0.7396], ["O", 0.2238, 0.4607, 0.8713], ["O", 0.886, 0.2875, 0.2593], ["Nb", 0.6603, 0.4112, 0.5526], ["O", 0.0712, 0.0026, 0.9296], ["N", 0.7436, 0.7082, 0.3634], ["Nb", 0.8162, 0.9424, 0.1749], ["N", 0.6985, 0.8343, 0.129], ["Nb", 0.3808, 0.2699, 0.5613], ["O", 0.4683, 0.9435, 0.1261], ["O", 0.0142, 0.4969, 0.3838], ["O", 0.952, 0.7825, 0.4832], ["O", 0.1849, 0.3157, 0.3193], ["N", 0.6712, 0.1687, 0.8187], ["Nb", 0.5071, 0.1053, 0.1661], ["Nb", 0.3158, 0.1046, 0.8105], ["Nb", 0.2985, 0.9278, 0.2231], ["Nb", 0.0153, 0.1259, 0.8373], ["O", 0.3842, 0.7497, 0.9989], ["Nb", 0.5576, 0.7998, 0.0209], ["O", 0.2368, 0.9147, 0.0657], ["O", 0.6594, 0.9617, 0.4715], ["N", 0.3273, 0.1065, 0.2042], ["O", 0.3686, 0.6158, 0.6249], ["O", 0.3847, 0.9384, 0.3697], ["Nb", 0.8841, 0.2749, 0.5973], ["O", 0.8655, 0.0115, 0.8663], ["Nb", 0.3754, 0.6262, 0.1583], ["N", 0.0091, 0.2551, 0.4864], ["N", 0.531, 0.6875, 0.1509]]}, "run_times": ["r²SCAN and HSE06 on the channel's crystal in our DFT code (4 atoms): 11 s on 16 vCPUs (Intel Xeon).", "melt, quench and vibrations of the glass with PET-MAD, 6 runs (104 atoms): 1,866 to 2,511 s each on 4 vCPUs (AMD EPYC).", "r²SCAN relaxation of the glass in our DFT code, 6 runs (104 atoms): 157 to 691 s each on 16 vCPUs (AMD EPYC, Intel Xeon).", "levels of the glass in our DFT code, once with HSE06 and twice with dielectric-dependent PBE0, 6 runs (104 atoms): 271 to 419 s each on 16 vCPUs (AMD EPYC, Intel Xeon).", "melt and quench of the insulator on the channel with PET-MAD, 10 runs (288 atoms): 889 to 1,727 s each on 16 vCPUs (AMD EPYC, Intel Xeon).", "r²SCAN relaxation of the stack in our DFT code, 10 runs (378 atoms): 453 to 1,367 s each on 16 vCPUs (AMD EPYC, Intel Xeon)."]}